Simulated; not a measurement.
{"formula": "BaCuO2", "space_group": "P6_3/mmc", "property": "electric field gradients and quadrupole couplings", "method": {"name": "r²SCAN+U (U = 3 eV on Cu)", "program": "dft", "known_error": "In our tests on 74 crystals, none a known magnet or with a U, 83 quadrupole couplings lay typically 10% from the measured ones, but small ones can be far off, and in four salts with nearly degenerate d orbitals Fe's Mössbauer splittings were mostly 1.6 to 3 times too large."}, "notes": ["The gradients are for atoms at rest. Vzz is the tensor's principal value of largest size. A coupling is the size of eQVzz/h, for the isotope's tabulated quadrupole moment Q (Stone, IAEA, INDC(NDS)-0833, 2021).", "The gradients are those of the magnetic state, whose order, uneven filling of the orbitals or slight distortion can give a site a gradient or an asymmetry that the structure's symmetry forbids. Where it makes a site's atoms differ, the largest is given. An NQR line leaves out the hyperfine field of that order, which would split it.", "The remaining notes are on the crystal's structure and ground state.", "In our tests on ten oxides and oxychlorides of divalent Cu, the gap in r²SCAN with a U missed measured ones by 0.4 eV on average, and was from 1.0 too narrow to 0.4 too wide.", "r²SCAN+U can choose the wrong magnetic order, or give one to a crystal that really has none."], "caution": "The crystal's structure or ground state is in some doubt; see the notes after the results.", "values": {"sites": {"Ba": {"Vzz_1e21_V_per_m2": 13.0, "asymmetry": 0.03, "isotope": "137Ba", "quadrupole_coupling_size_MHz": 74.1, "highest_NQR_line_MHz": 37.1}, "Cu": {"Vzz_1e21_V_per_m2": 19.5, "asymmetry": 0.22, "Vzz_axis": "at right angles to c", "isotope": "63Cu", "quadrupole_coupling_size_MHz": 104, "highest_NQR_line_MHz": 52.3}, "O": {"Vzz_1e21_V_per_m2": -7.04, "asymmetry": 0.64, "isotope": "17O", "quadrupole_coupling_size_MHz": 4.36, "highest_NQR_line_MHz": 1.22}}}, "structure": {"cell": {"a": 4.158, "c": 11.748}, "sites": [["Ba", "2a", 0, 0, 0], ["Cu", "2c", "1/3", "2/3", 0.25], ["O", "4f", "1/3", "2/3", 0.1027]], "relaxed_in": "r²SCAN+U (U = 3 eV on Cu)", "starting_structure": "a calculated one from the Alexandria database"}, "ground_state": {"method": "r²SCAN+U", "program": "dft", "energy_above_hull_meV_per_atom": 213, "magnetic_order": "antiferromagnetic", "kind_of_order_is_decided_in_this_method": false}, "notes_on_the_results": {"notes": ["By Löwdin's projections, Cu's d orbitals hold 9.37 electrons, and dxy + dx²−y² − (dxz + dyz)/2 − dz² is +0.08, with z along the axis of Vzz. These counts move charge from anions to cations, so they compare only between sites with like neighbours, and to about 0.03 electron. A positive imbalance makes Vzz more positive, but uneven p orbitals, which aren't counted, often outweigh it.", "The remaining notes are on the crystal's structure and ground state.", "The crystal lies 213 meV per atom above another structure of this formula, one from the Materials Project in space group Cmcm.", "The magnetic order is undecided, since the lowest states are too close to rank with confidence.", "The gap depends on the order: in r²SCAN+U and on the same k-points, another state, with a net moment of 1.0 μB per formula unit, has a gap that is 0.07 eV narrower.", "The electrons with a U may settle in several states, and this is the lowest that a search found in this cell."]}, "run_times": {"this_property": ["r²SCAN+U single point with electric field gradients (16 atoms, 144 k-points, spin-polarised): 44 s on 16 vCPUs (AMD EPYC).", "r²SCAN+U single point (16 atoms, 144 k-points, spin-polarised): 55 s on 16 vCPUs (AMD EPYC).", "Together these used 26 vCPU-minutes."]}}